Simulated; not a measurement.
{"series": "The resistance of grain boundaries in Au (fcc): the misorientation of the (114) twin, on other planes through [1-10]", "what_changes": "the plane's inclination to (114). A member keeps its usual name, which may be another description of the same boundary.", "about": "These values are gathered from the members' own records, and the series may have further members that aren't given here. A pair of members is compared in the methods that have both. The methods disagree on it if two put it in opposite orders, each by more than any stated margin, and it's otherwise too close to tell if one is within that margin. Signs are counted likewise. A percentage is null where the mean size is within the margin. Agreement between methods doesn't show that they're right.", "quantities": [{"quantity": "the specific resistance at 300 K, in fΩ m²", "methods_and_checks": ["Landauer transmission from plane-wave DFT, in r²SCAN, PBEsol, LAK (the meta-GGA of Lebeda, Aschebrock and Kümmel) and PBEsol+SOC (with spin–orbit coupling), across one flat, ordered boundary that r²SCAN relaxed from potentials' proposals. The resistance leaves out the perfect crystals' ballistic one. This method missed its lab check. As a share of what measured polycrystals show for each boundary crossed, which is itself uncertain by up to twofold, the median resistance of clean coincidence boundaries was about 90% in Al, 20% in Cu and 20% in Ni. Against less certain measurements it was about 50% in Au and 80% in Mo. Aluminium's coherent twin resisted 9 times as much as in its one measurement, in each of two programs. Earlier studies by this method missed too, as real boundaries in bulk metals resisted more than the calculated ones."], "members": [{"member": "Σ9 (114)[1-10] symmetric tilt boundary, at 0.0°", "note": "Few or none of the search's random starts led straight to this form, so a lower one may well exist. The bicrystal in which it was searched was distorted even in its grains' middles, so thicker grains may have another form.", "r²SCAN": 0.14, "PBEsol": 0.151, "LAK": 0.127, "PBEsol+SOC": 0.172}, {"member": "Σ9 (111)/(-1-15)[1-10] asymmetric tilt boundary, at 35.3°", "r²SCAN": 0.246, "PBEsol": 0.265, "LAK": 0.226, "PBEsol+SOC": 0.296}, {"member": "Σ9 (771)/(-5-57)[1-10] asymmetric tilt boundary, at 64.8°", "note": "A lower candidate was set aside, since its grains had distorted to their middles or its relaxation hadn't ended. The bicrystal in which it was searched was distorted even in its grains' middles, so thicker grains may have another form.", "r²SCAN": 0.344, "PBEsol": 0.368, "LAK": 0.321, "PBEsol+SOC": 0.403}, {"member": "Σ9 (221)[1-10] symmetric tilt boundary, at 90.0°", "r²SCAN": 0.343, "PBEsol": 0.357, "LAK": 0.333, "PBEsol+SOC": 0.384}], "agreement": {"margin": 0.02, "all methods": {"on_each_member's_sign": {"agree": 4, "disagree": 0}, "on_each_pair's_order": {"agree": 5, "disagree": 0, "too_close_to_tell": 1}}, "PBEsol against r²SCAN": {"on_each_member's_sign": {"agree": 4, "disagree": 0}, "on_each_pair's_order": {"agree": 5, "disagree": 0, "too_close_to_tell": 1}, "mean_difference": 0.017, "mean_absolute_difference_as_percent_of_the_mean_size": 6.3, "mean_absolute_difference_in_changes_between_members_as_percent_of_their_mean_size": 6.2}, "LAK against r²SCAN": {"on_each_member's_sign": {"agree": 4, "disagree": 0}, "on_each_pair's_order": {"agree": 5, "disagree": 0, "too_close_to_tell": 1}, "mean_difference": -0.0165, "mean_absolute_difference_as_percent_of_the_mean_size": 6.2, "mean_absolute_difference_in_changes_between_members_as_percent_of_their_mean_size": 6.5}, "PBEsol+SOC against r²SCAN": {"on_each_member's_sign": {"agree": 4, "disagree": 0}, "on_each_pair's_order": {"agree": 5, "disagree": 0, "too_close_to_tell": 1}, "mean_difference": 0.0455, "mean_absolute_difference_as_percent_of_the_mean_size": 17.0, "mean_absolute_difference_in_changes_between_members_as_percent_of_their_mean_size": 12.7}}}]}